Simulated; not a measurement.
{"reaction": "[Cd(H₂O)₇]²⁺ + C₆H₄N₃⁻ ⇌ [Cd(C₆H₄N₃)(H₂O)₅]⁺ + 2 H₂O", "what": "Binding of C₆H₄N₃⁻, to give Cd(II) with 1 × benzotriazole, at a net charge of +1", "ligand": {"name": "benzotriazole", "as_a_neutral_molecule": "C₆H₅N₃", "SMILES_without_its_movable_protons,_and_with_its_donors_numbered": "c12ccccc1[n-:1][n:2][n:3]2"}, "about": "An equilibrium in water at 25 °C and infinite dilution, of the sort that decides what wet etches, cleans and polishes dissolve and keep in solution. A complex here has one central atom, and is given in its lowest form found, with whatever number of bound waters that has. Ions and ligands are crossed to fill series, so many of these species would really precipitate, polymerise or react further, or form too slowly to be seen, and none of that is considered.", "series": ["Binding of C₆H₄N₃⁻, to give M(II) with 1 × benzotriazole, at a net charge of +1", "Binding of L, with a charge of −1, to give Cd(II) with 1 × L, at a net charge of +1", "Binding of C₆H₄N₃⁻, to give Cd(II) with n × benzotriazole, at a net charge of +2 − n"], "method": {"solvent": "There are two models of the water, both inside a continuum. The fuller one gives each solute 12 explicit outer waters, beyond any that are bound to its centre. The other has no outer waters. The continuum has no hydrogen bonds, and hydrates small or highly charged ions too weakly, so without outer waters a reaction that neutralises charge is often too favourable by many powers of ten.", "structures": "The learned potential OrbMol-v2, with a cheap continuum and corrections from DFT, searched the number of bound waters, the donors, the protons' places, the shape and the conformation. The lowest forms were then relaxed in B3LYP-D4 by PySCF, in C-PCM water with SMD's radii, with def2-SVP on H to F, def2-TZVP on heavier atoms (less the main groups' f functions), and diffuse functions on N, chalcogens and halogens. They were ranked by their free energy in ωB97M-V, the main method, less 8 kJ/mol for each bound water, which is our estimate of its gain from outer waters. The lowest was given outer waters, as were any close second and any likely form with one or two more bound waters, which may last only among outer ones. The lowest of those was then taken, by that method and the potential's vibrations, or by DFT's own where those were in doubt. It's used in every method. The model with no outer waters uses the form from which that cluster was begun, which needn't be its own lowest. Except under its clusters, a species is described below as it is with no outer waters.", "outer_waters": "The learned potential searched about 250 arrangements of the outer waters on that form, and B3LYP-D4 relaxed the whole of the likeliest cluster in which the solute keeps its protons and ligands. Its vibrations are from one-sided differences of DFT's forces, less the potential's estimate of their anharmonic error. A solute X has the chemical potential of X(H₂O)₁₂, less that of (H₂O)₁₂ at a twelfth of the liquid's concentration. One minimum so stands for the liquid's many arrangements. Bound waters may come off as it relaxes, which leaves more than 12 outer ones, and those further ones are subtracted at water's own chemical potential. The solute's conformation isn't searched again among the waters, so it may keep an inner hydrogen bond that they would really open. A free ligand, or an ion with only water's ligands, usually has the mean of two or three independent searches. Any CCSD(T) value with outer waters is ωB97M-V's, plus what CCSD(T) changes in the reaction without them, in which each proton is for this counted as H₃O⁺ less H₂O. There is none if a species has another form among the waters.", "free_energies": "All methods share the terms for nuclear motion: a rigid rotor with B3LYP-D4's unscaled harmonic vibrations, from differences of its forces, with Grimme's free-rotor entropy for modes under about 100 cm⁻¹. Small imaginary wavenumbers, which waters' nearly free turns often give, count as real. The terms include the spin's multiplicity and the symmetry number, which for a complex and its clusters is that of its donors on the nearest ideal polyhedron, halved if it's chiral and its ligand isn't. A linear complex has the whole molecule's, if that is larger. Other forms, conformers and orbital degeneracy aren't counted. Solutes are at 1 mol/L, and water is the pure liquid.", "energies": "Final energies are single points by PySCF, in the def2-TZVPD basis with density fitting, in SMD's continuum of water at 25 °C, with SMD18's radii for Br and I and at least 2 Å for each metal. Elements past Kr have def2's scalar-relativistic core potentials, and there is no other relativity, no spin–orbit coupling and no counterpoise correction. The second continuum is C-PCM, with 1.2 times the van der Waals radii (1.32 Å for H, and at least 2.4 Å for metals) and no surface tensions. The values in a vacuum are on the same structures. There most ions with two or more negative charges don't bind their last electrons, which only the basis holds in.", "water": "With outer waters, a water molecule's chemical potential is the step from (H₂O)₁₂ to (H₂O)₁₃, by the means of about 16 searches of each. Without them, it's that of one molecule in the continuum, at 55.34 mol/L.", "properties": "Charges, spins and Wiberg's bond orders are of ωB97M-V's orbitals in SMD, in intrinsic atomic orbitals that are built on the free atoms' Hartree–Fock orbitals. The frontier levels are that calculation's too, where the lowest empty one is often a diffuse state, and the dipole is about the centre of mass.", "tests": "Of 464 species that were searched again with twice the starts, 13 came out over 14 kJ/mol lower with outer waters, which is 2.5 powers of ten in a constant, and 13 as much higher. The largest fall was 25 kJ/mol. Of 925 searches of outer waters on ions that had several, 1 ended over 25 kJ/mol above their middle one, or the lower of two. Such a stray is left out, but wouldn't be noticed in a complex with a ligand, which nearly always has only one. In 189 reactions with no outer waters, ωB97M-V/def2-QZVPPD was 2.9 kJ/mol from the main method on average (4.2% of their free energies' mean size). In 189 reactions with no outer waters, ωB97M-V by Psi4 was 0.9 kJ/mol from the main method on average (1.3% of their free energies' mean size).", "runs": "The runs below include those on rival forms, whose warnings needn't apply to the forms that are used."}, "results": [{"model": "with 12 outer waters", "equation": "[Cd(H₂O)₇]²⁺ + C₆H₄N₃⁻ ⇌ [Cd(C₆H₄N₃)(H₂O)₅]⁺ + 2 H₂O", "known_error": "Against 553 binding constants that were measured, or follow from measured constants, ωB97M-V's values with 12 outer waters were 2.5 powers of ten off on average (50% of their mean size), with a mean error of +1.8. The other methods' average misses were: PBE0-D3(BJ) 3.3, r²SCAN-D4 2.9, CCSD(T) 2.5 (on 131). Between like-charged cases that differ only in the ion or the ligand, the 2741 changes were off by 67% of their measured mean size, and 92% of the 1754 of a power of ten or more had the right sign. Within one oxidation state, the 2708 changes were off by 67% of their measured mean size, and 92% of the 1736 of a power of ten or more had the right sign. The check of ωB97M-V, whose marks were 2 powers of ten, 50% and 85%, was missed. For the 270 with a ligand that we class, like this one, as binding by one donor, the mean error was +0.3, with a standard deviation of 1.9. For the 137 with this case's charges, the mean error was +1.3, with a standard deviation of 2.0. For the 25 with this ion, the mean error was +1.1, with a standard deviation of 2.6. Too few have this ligand to give an error for those.", "scatter": "Independent searches of one solute's outer waters scatter by about 6 kJ/mol, which here is a standard deviation of about 1.4 in the value.", "log₁₀ K of binding": {"ωB97M-V": 4.1, "PBE0-D3(BJ)": 5.3, "r²SCAN-D4": 3.5}, "agreement": "The 3 methods agree in sign, and span 1.8, or 44% of ωB97M-V's value. They share the structures and the model of the water, whose errors aren't in that spread."}, {"model": "with no outer waters", "equation": "[Cd(H₂O)₇]²⁺ + C₆H₄N₃⁻ ⇌ [Cd(C₆H₄N₃)(H₂O)₅]⁺ + 2 H₂O", "known_error": "Against 553 binding constants that were measured, or follow from measured constants, ωB97M-V's values with no outer waters were 9.3 powers of ten off on average (185% of their mean size), with a mean error of +9.3. The other methods' average misses were: PBE0-D3(BJ) 10.0, r²SCAN-D4 10.1, LC-ωPBE-D3(BJ) 10.4, CCSD(T) 9.1 (on 188). Between like-charged cases that differ only in the ion or the ligand, the 2741 changes were off by 121% of their measured mean size, and 93% of the 1754 of a power of ten or more had the right sign. Within one oxidation state, the 2708 changes were off by 120% of their measured mean size, and 93% of the 1736 of a power of ten or more had the right sign. The check of ωB97M-V, whose marks were 2 powers of ten, 50% and 85%, was missed. For the 270 with a ligand that we class, like this one, as binding by one donor, the mean error was +6.9, with a standard deviation of 5.1. For the 137 with this case's charges, the mean error was +7.7, with a standard deviation of 4.2. For the 25 with this ion, the mean error was +6.9, with a standard deviation of 4.5. Too few have this ligand to give an error for those.", "log₁₀ K of binding": {"ωB97M-V": 7.9, "PBE0-D3(BJ)": 10.0, "r²SCAN-D4": 7.8, "LC-ωPBE-D3(BJ)": 10.4}, "agreement": "The 4 methods agree in sign, and span 2.6, or 33% of ωB97M-V's value. They share the structures and the model of the water, whose errors aren't in that spread.", "in_another_continuum": {"ωB97M-V in C-PCM": 10.2}}], "free_energy's_parts_kJ_per_mol": {"ωB97M-V energy in a vacuum": -741.2, "ωB97M-V SMD solvation": 697.0, "B3LYP-D4 nuclear motion, with spin and symmetry": -1.1, "total with no outer waters": -45.4, "ωB97M-V change to the model with outer waters": 22.0, "total with 12 outer waters": -23.4}, "species": [{"species": "[Cd(H₂O)₇]²⁺", "spin": "singlet", "coordination_number": 7, "shape": "capped trigonal prismatic", "bonds_to_the_centre": [{"donor": "H₂O", "B3LYP-D4_lengths_Å": [2.363, 2.377, 2.39, 2.394, 2.402, 2.414, 2.434], "ωB97M-V_bond_orders": [0.1, 0.1, 0.09, 0.09, 0.09, 0.09, 0.08]}], "ωB97M-V_charges_e": {"Cd": 1.61, "H₂O, on average": 0.06}, "most_positive_proton": {"on": "O", "ωB97M-V_charge_e": 0.429, "B3LYP-D4_bond_length_Å": 0.971}, "ωB97M-V_levels_eV": {"highest filled": -11.826, "lowest empty": 0.205}, "ωB97M-V_dipole_D": 5.0, "ωB97M-V_SMD_solvation_energy_kJ_per_mol": -905.4, "B3LYP-D4_zero_point_energy_kJ_per_mol": 440.9, "B3LYP-D4_symmetric_stretch_of_the_bonds_to_the_centre_cm⁻¹": 290, "symmetry_number": 2, "searched": {"relaxations by the learned potential": 264, "constitutions ranked by DFT": 12, "forms that DFT began to relax": 7}, "other_forms": [{"form": "[Cd(H₂O)₆]²⁺", "spin": "singlet", "shape": "octahedral", "donors": {"H₂O": 6}, "free_energy_above_it_with_no_outer_waters_kJ_per_mol": {"ωB97M-V": -4.4, "PBE0-D3(BJ)": -9.8, "r²SCAN-D4": -1.4, "LC-ωPBE-D3(BJ)": -11.4}}, {"form": "[Cd(H₂O)₅]²⁺", "spin": "singlet", "shape": "trigonal bipyramidal", "donors": {"H₂O": 5}, "free_energy_above_it_with_no_outer_waters_kJ_per_mol": {"ωB97M-V": 10.3, "PBE0-D3(BJ)": 2.7, "r²SCAN-D4": 17.3, "LC-ωPBE-D3(BJ)": -0.6}}], "forms_compared_with_outer_waters": {"about": "Each is from its own search, and as DFT left it. Their free energies are by ωB97M-V and the learned potential's vibrations, and are unsure by about 10 kJ/mol. ", "forms": [{"form": "[Cd(H₂O)₇]²⁺", "spin": "singlet", "shape": "capped trigonal prismatic", "donors": {"H₂O": 7}, "free_energy_kJ_per_mol": 0}, {"form": "[Cd(H₂O)₆]²⁺", "spin": "singlet", "shape": "octahedral", "donors": {"H₂O": 6}, "free_energy_kJ_per_mol": 0}]}, "its_clusters_with_outer_waters": [{"hydrogen_bonds_given_to_the_outer_waters": 13, "hydrogen_bonds_taken_from_them": 3, "ωB97M-V_charge_on_them_e": 0.59, "B3LYP-D4_bonds_to_the_centre_Å": {"H₂O": [2.393, 2.398, 2.408, 2.408, 2.417, 2.456, 2.457]}, "ωB97M-V_chemical_potential_less_that_with_no_outer_waters_kJ_per_mol": -9.7}, {"hydrogen_bonds_given_to_the_outer_waters": 14, "hydrogen_bonds_taken_from_them": 4, "ωB97M-V_charge_on_them_e": 0.58, "B3LYP-D4_bonds_to_the_centre_Å": {"H₂O": [2.386, 2.4, 2.403, 2.42, 2.434, 2.437, 2.493]}, "ωB97M-V_chemical_potential_less_that_with_no_outer_waters_kJ_per_mol": -15.1}]}, {"species": "C₆H₄N₃⁻", "spin": "singlet", "ωB97M-V_most_negative_donor's_charge_e": -0.39, "ωB97M-V_levels_eV": {"highest filled": -8.042, "lowest empty": 1.337}, "ωB97M-V_dipole_D": 9.48, "ωB97M-V_SMD_solvation_energy_kJ_per_mol": -246.2, "B3LYP-D4_zero_point_energy_kJ_per_mol": 244.1, "symmetry_number": 2, "searched": {"relaxations by the learned potential": 176, "constitutions ranked by DFT": 1, "forms that DFT began to relax": 2}, "its_clusters_with_outer_waters": [{"hydrogen_bonds_given_to_the_outer_waters": 0, "hydrogen_bonds_taken_from_them": 5, "ωB97M-V_charge_on_them_e": -0.36, "ωB97M-V_chemical_potential_less_that_with_no_outer_waters_kJ_per_mol": -1.6}, {"hydrogen_bonds_given_to_the_outer_waters": 0, "hydrogen_bonds_taken_from_them": 5, "ωB97M-V_charge_on_them_e": -0.35, "ωB97M-V_chemical_potential_less_that_with_no_outer_waters_kJ_per_mol": -9.4}, {"hydrogen_bonds_given_to_the_outer_waters": 0, "hydrogen_bonds_taken_from_them": 4, "ωB97M-V_charge_on_them_e": -0.36, "ωB97M-V_chemical_potential_less_that_with_no_outer_waters_kJ_per_mol": -2.5}]}, {"species": "[Cd(C₆H₄N₃)(H₂O)₅]⁺", "spin": "singlet", "coordination_number": 6, "shape": "octahedral", "opposite_each_other": ["H₂O and H₂O", "H₂O and H₂O", "H₂O and ring N (like atom 1) of C₆H₄N₃"], "bonds_to_the_centre": [{"donor": "ring N (like atom 1) of C₆H₄N₃", "B3LYP-D4_lengths_Å": [2.228], "ωB97M-V_bond_orders": [0.21]}, {"donor": "H₂O", "B3LYP-D4_lengths_Å": [2.344, 2.353, 2.378, 2.385, 2.43], "ωB97M-V_bond_orders": [0.11, 0.1, 0.09, 0.09, 0.08]}], "ωB97M-V_charges_e": {"Cd": 1.57, "C₆H₄N₃": -0.79, "H₂O, on average": 0.04}, "most_positive_proton": {"on": "O", "ωB97M-V_charge_e": 0.431, "B3LYP-D4_bond_length_Å": 0.971}, "ωB97M-V_levels_eV": {"highest filled": -8.557, "lowest empty": 0.382}, "ωB97M-V_dipole_D": 21.16, "ωB97M-V_SMD_solvation_energy_kJ_per_mol": -393.0, "B3LYP-D4_zero_point_energy_kJ_per_mol": 564.4, "symmetry_number": 4, "searched": {"relaxations by the learned potential": 660, "constitutions ranked by DFT": 70, "forms that DFT began to relax": 15}, "other_forms": [{"form": "[Cd(C₆H₄N₃)(H₂O)₅]⁺", "spin": "singlet", "shape": "octahedral", "donors": {"ring N (like atom 2) of C₆H₄N₃": 1, "H₂O": 5}, "free_energy_above_it_with_no_outer_waters_kJ_per_mol": {"ωB97M-V": 6.3, "PBE0-D3(BJ)": 5.3, "r²SCAN-D4": 3.6, "LC-ωPBE-D3(BJ)": 7.2}}, {"form": "[Cd(C₆H₄N₃)(H₂O)₄]⁺", "spin": "singlet", "shape": "trigonal bipyramidal", "donors": {"ring N (like atom 1) of C₆H₄N₃": 1, "H₂O": 4}, "free_energy_above_it_with_no_outer_waters_kJ_per_mol": {"ωB97M-V": 7.5, "PBE0-D3(BJ)": 4.6, "r²SCAN-D4": 10.7, "LC-ωPBE-D3(BJ)": 3.2}}], "B3LYP-D4_harmonic_wavenumbers_cm⁻¹": "28i 23 28 43 53 61 64 77 79 81 85 90 92 97 100 158 171 208 227 236 250 252 280 291 376 381 384 390 406 443 450 470 471 478 495 502 556 588 648 699 768 794 801 867 880 924 980 1009 1017 1057 1126 1143 1170 1263 1288 1314 1351 1428 1474 1522 1571 1574 1575 1577 1592 1621 1667 3180 3190 3200 3205 3298 3749 3751 3752 3753 3804 3825 3829 3829 3830", "B3LYP-D4_atoms_Å": "Cd 0.000 0.000 0.000; C 2.954 2.860 1.666; C 3.537 3.614 2.706; C 2.951 3.522 3.959; C 1.810 2.703 4.192; C 1.225 1.957 3.180; C 1.817 2.047 1.903; N 1.520 1.467 0.708; N 2.418 1.899 -0.187; N 3.285 2.729 0.343; H 4.413 4.242 2.527; H 3.370 4.089 4.794; H 1.387 2.665 5.199; H 0.350 1.329 3.358; O -1.191 -1.604 -1.227; O -1.623 1.616 -0.641; O 1.218 -1.894 0.784; O 1.251 0.301 -2.062; O -1.417 -0.391 1.838; H -2.432 1.211 -0.993; H 1.208 -2.631 0.151; H -2.054 -1.808 -0.830; H -2.359 -0.302 1.619; H 1.760 -0.491 -2.295; H 2.158 -1.682 0.908; H 1.905 0.929 -1.656; H -1.321 -1.293 2.185; H -1.293 2.180 -1.359; H -1.392 -1.304 -2.129", "forms_compared_with_outer_waters": {"about": "Each is from its own search, and as DFT left it. Their free energies are by ωB97M-V and the learned potential's vibrations, and are unsure by about 10 kJ/mol. ", "forms": [{"form": "[Cd(C₆H₄N₃)(H₂O)₅]⁺", "spin": "singlet", "shape": "octahedral", "donors": {"ring N (like atom 1) of C₆H₄N₃": 1, "H₂O": 5}, "free_energy_kJ_per_mol": 0}, {"form": "[Cd(C₆H₄N₃)(H₂O)₅]⁺", "spin": "singlet", "shape": "octahedral", "donors": {"ring N (like atom 2) of C₆H₄N₃": 1, "H₂O": 5}, "free_energy_kJ_per_mol": 3}]}, "its_clusters_with_outer_waters": [{"hydrogen_bonds_given_to_the_outer_waters": 9, "hydrogen_bonds_taken_from_them": 4, "ωB97M-V_charge_on_them_e": 0.31, "B3LYP-D4_bonds_to_the_centre_Å": {"ring N (like atom 1) of C₆H₄N₃": [2.254], "H₂O": [2.361, 2.37, 2.372, 2.39, 2.422]}, "ωB97M-V_chemical_potential_less_that_with_no_outer_waters_kJ_per_mol": -13.0}], "the_first_cluster's_B3LYP-D4_atoms_Å": "Cd 0.000 0.000 0.000; C 1.936 3.865 1.079; C 2.403 4.820 2.007; C 2.082 4.610 3.339; C 1.318 3.484 3.759; C 0.853 2.538 2.858; C 1.175 2.746 1.501; N 0.885 2.040 0.372; N 1.428 2.683 -0.654; N 2.063 3.773 -0.280; H 2.988 5.684 1.686; H 2.421 5.324 4.094; H 1.093 3.369 4.822; H 0.266 1.675 3.176; O -0.793 -1.998 -1.003; O -1.549 1.004 -1.569; O 2.107 -0.579 -0.917; O 0.242 2.322 -3.079; O -1.767 0.380 1.519; H -1.996 1.680 -0.998; H 1.947 -1.275 -1.597; H -0.986 -2.594 -0.245; H -2.119 1.248 1.211; H 0.675 1.641 -3.639; H 2.596 0.124 -1.404; H 0.813 2.409 -2.263; H -2.480 -0.274 1.315; H -0.988 1.504 -2.219; H -1.677 -1.806 -1.401; O 0.641 -1.451 1.788; H -0.091 -2.113 1.813; H 1.435 -1.955 1.550; O 3.593 1.082 -2.613; H 4.495 0.746 -2.728; H 3.679 2.070 -2.563; O -2.644 2.652 0.274; H -2.211 3.538 0.188; H -3.616 2.782 0.301; O -1.317 4.996 -0.131; H -0.478 5.021 0.355; H -1.061 4.965 -1.086; O -3.206 -1.068 -1.873; H -2.714 -0.211 -1.947; H -3.638 -1.226 -2.725; O -3.710 -1.433 0.844; H -3.687 -1.338 -0.133; H -4.506 -0.931 1.150; O -1.565 -3.064 1.438; H -1.772 -3.961 1.739; H -2.422 -2.581 1.381; O 3.816 3.810 -2.401; H 3.209 3.982 -1.631; H 3.412 4.272 -3.151; O 1.249 -2.272 -2.935; H 0.422 -2.257 -2.410; H 1.228 -1.470 -3.501; O -5.766 0.142 1.715; H -6.665 -0.168 1.531; H -5.697 1.013 1.261; O -0.685 4.899 -2.815; H -1.465 5.071 -3.364; H -0.390 3.992 -3.062; O 1.598 0.200 -4.271; H 2.409 0.486 -3.782; H 1.839 0.216 -5.210; O -5.426 2.623 0.447; H -5.828 3.349 0.952; H -5.866 2.653 -0.418"}], "run_times": ["a search by a learned potential (OrbMol-v2, with a cheap continuum), with single points by B3LYP-D4 in C-PCM water in PySCF, 3 runs (3 to 25 atoms): 18 to 315 s each on 8 vCPUs (AMD EPYC).", "relaxation of the likeliest forms by B3LYP-D4 in C-PCM water, in PySCF, 3 runs (16 to 25 atoms): 116 to 539 s each on 8 vCPUs (AMD EPYC, Intel Xeon).", "a search by a learned potential (OrbMol-v2, with a cheap continuum), with single points and forces by B3LYP-D4 in C-PCM water in PySCF (25 atoms): 228 s on 8 vCPUs (Intel Xeon).", "relaxation of the likeliest forms by B3LYP-D4 in C-PCM water, in PySCF, 2 runs (3 to 13 atoms): 17 to 59 s each on 4 vCPUs (AMD EPYC).", "vibrations by B3LYP-D4 in C-PCM water, in PySCF, 2 runs (3 to 13 atoms): 5 to 371 s each on 4 vCPUs (AMD EPYC).", "def2-TZVPD single points in PySCF, in four functionals in SMD water, and in ωB97M-V also in C-PCM and a vacuum, 7 runs (3 to 22 atoms): 11 to 741 s each on 4 vCPUs (AMD EPYC, Intel Xeon).", "vibrations by B3LYP-D4 in C-PCM water, in PySCF, 7 runs (16 to 29 atoms): 158 to 1,381 s each on 16 vCPUs (AMD EPYC, Intel Xeon).", "a search of outer waters by a learned potential (OrbMol-v2, with a cheap continuum), 10 runs (49 to 68 atoms): 699 to 2,344 s each on 32 vCPUs (AMD EPYC, Intel Xeon).", "relaxation with outer waters by B3LYP-D4 in C-PCM water, in PySCF, 7 runs (49 to 58 atoms): 421 to 903 s each on 16 vCPUs (AMD EPYC, Intel Xeon).", "def2-TZVPD single points in PySCF, in three functionals in SMD water, 5 runs (58 to 68 atoms): 701 to 1,578 s each on 32 vCPUs (AMD EPYC, Intel Xeon).", "def2-TZVPD single points in PySCF, in three functionals in SMD water, 5 runs (49 to 55 atoms): 663 to 1,082 s each on 16 vCPUs (AMD EPYC).", "vibrations with outer waters by B3LYP-D4 in C-PCM water, in PySCF, 14 runs (49 to 68 atoms): 1,008 to 3,950 s each on 32 vCPUs (AMD EPYC).", "a search by a learned potential (OrbMol-v2, with a cheap continuum), with single points by B3LYP-D4 in C-PCM water in PySCF (32 atoms): 617 s on 16 vCPUs (Intel Xeon).", "relaxation of the likeliest forms by B3LYP-D4 in C-PCM water, in PySCF, 3 runs (29 to 32 atoms): 701 to 1,394 s each on 16 vCPUs (AMD EPYC).", "a search by a learned potential (OrbMol-v2, with a cheap continuum), with single points and forces by B3LYP-D4 in C-PCM water in PySCF, 2 runs (32 atoms): 787 to 849 s each on 16 vCPUs (Intel Xeon).", "def2-TZVPD single points in PySCF, in four functionals in SMD water, and in ωB97M-V also in C-PCM and a vacuum, 6 runs (26 to 29 atoms): 518 to 918 s each on 8 vCPUs (AMD EPYC, Intel Xeon).", "a search for forms with more bound waters by a learned potential (OrbMol-v2, with a cheap continuum), with single points by B3LYP-D4 in C-PCM water in PySCF (32 atoms): 243 s on 8 vCPUs (AMD EPYC).", "relaxation with outer waters by B3LYP-D4 in C-PCM water, in PySCF, 3 runs (65 to 68 atoms): 767 to 5,514 s each on 32 vCPUs (AMD EPYC, Intel Xeon)."]}